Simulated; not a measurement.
{"formula": "Mg2GaTaN4", "space_group": "Pmn2_1", "property": "lattice thermal conductivity", "of": {"temperature_K": 300}, "method": {"name": "the phonons' Boltzmann equation with three-phonon, four-phonon and isotope scattering, and wave-like tunnelling between branches, on forces from r²SCAN", "program": "The DFT code, phono3py 4.13 and FourPhonon 1.3, with our own scripts for the force constants", "known_error": "In our test of r²SCAN near 300 K on 44 crystals that are bonded in three dimensions, it lay typically 13% above single crystals' measured values and 50% above polycrystals', and one in ten was off by a factor of 2."}, "notes": ["The conductivity is a mean over directions, for the perfect lattice as it is at 0 K, whether or not that survives to this temperature.", "The force constants were fitted to the forces in 86 randomly displaced supercells, with Born charges found by perturbation theory with r²SCAN.", "The strongest bonds set the cubic forces' share, which says little of a loosely held atom.", "The carriers' medians are weighted by the heat that each mode carries, and that of the free path needn't be the product of the other two. These medians follow whichever modes still carry the heat, so more scattering can raise them.", "Branches are counted from the lowest at each wavevector.", "The phonons' mesh has 441 wavevectors, and a listed mode's share of the heat is that of all its equivalent wavevectors together. The modes nearest Γ also stand for the longer waves that the mesh misses, so their shares, and those of the lowest frequencies, depend on the mesh.", "The grains' walls are taken to scatter every phonon. The values by axis within one grain include tunnelling.", "The crystal is taken as perfectly ordered, and any mixing of its elements on one kind of site, as in a solid solution, would usually lower the conductivity, and greatly if their masses differ widely.", "Wavevectors q are in the reciprocal axes of the conventional cell.", "The values leave out spin–orbit coupling.", "The remaining notes are on the crystal's structure and ground state.", "The gap in r²SCAN is typically 20 to 30% too narrow, by our tests."], "structure": {"cell": {"a": 6.621, "b": 5.839, "c": 5.23}, "sites": [["Mg", "4b", 0.2497, 0.1668, 0], ["Ga", "2a", 0, 0.3329, 0.4935], ["Ta", "2a", 0, 0.6603, 0.9943], ["N", "2a", 0, 0.3493, 0.1199], ["N", "2a", 0, 0.6479, 0.6251], ["N", "4b", 0.2484, 0.8201, 0.096]], "relaxed_in": "r²SCAN", "starting_structure": "a calculated one from the Alexandria database"}, "values": {"conductivity_W_per_m_K": 48, "conductivity_by_axis_W_per_m_K": {"a": 59, "b": 40, "c": 46}, "isotopically_pure_conductivity_W_per_m_K": 50, "conductivity_in_100_nm_grains_W_per_m_K": 16, "conductivity_by_axis_within_one_100_nm_grain_W_per_m_K": {"a": 21, "b": 9.9, "c": 17}, "frequency_below_which_heat_is_carried_in_100_nm_grains_cm-1": {"50%": 104, "90%": 263}, "percent_of_heat_by_the_lowest_three_branches_in_100_nm_grains": 56, "lattice_thermal_diffusivity_mm2_per_s": 21, "isochoric_heat_capacity_MJ_per_m3_K": 2.34, "heat_carriers": {"median_free_path_nm": 280, "median_speed_km_per_s": 3.3, "median_lifetime_ps": 75, "percent_of_heat_capacity_that_carries_half_the_heat": 1.0}, "frequency_below_which_heat_is_carried_cm-1": {"50%": 69, "90%": 141}, "percent_of_heat_by_frequency_cm-1": {"0 to 25": 4, "25 to 50": 26, "50 to 75": 23, "75 to 100": 21, "100 to 125": 13, "125 to 150": 4, "150 to 175": 1, "175 to 200": 2, "200 to 225": 1, "225 to 250": 1, "over 250": 4}, "percent_of_heat_by_branch": {"1": 29, "2": 29, "3": 24, "4": 4, "5": 3, "6": 2, "7 to 48": 9}, "modes_that_carry_the_most_heat": [{"branch": 3, "at": "q = (1/7, 0, 0)", "equivalent_wavevectors": 2, "frequency_cm-1": 48, "speed_km_per_s": 6.6, "lifetime_ps": 190, "percent_of_heat": 2.8}, {"branch": 3, "at": "q = (1/7, 1/7, 1/9)", "equivalent_wavevectors": 8, "frequency_cm-1": 81, "speed_km_per_s": 5.6, "lifetime_ps": 74, "percent_of_heat": 2.5}, {"branch": 2, "at": "q = (1/7, 1/7, 1/9)", "equivalent_wavevectors": 8, "frequency_cm-1": 47, "speed_km_per_s": 3.5, "lifetime_ps": 180, "percent_of_heat": 2.5}, {"branch": 1, "at": "q = (1/7, 0, 0)", "equivalent_wavevectors": 2, "frequency_cm-1": 25, "speed_km_per_s": 3.5, "lifetime_ps": 580, "percent_of_heat": 2.3}, {"branch": 3, "at": "q = (1/7, 1/7, 0)", "equivalent_wavevectors": 4, "frequency_cm-1": 69, "speed_km_per_s": 5.9, "lifetime_ps": 110, "percent_of_heat": 2.3}, {"branch": 3, "at": "q = (0, 1/7, 0)", "equivalent_wavevectors": 2, "frequency_cm-1": 53, "speed_km_per_s": 6.3, "lifetime_ps": 150, "percent_of_heat": 2.3}, {"branch": 1, "at": "q = (0, 1/7, 0)", "equivalent_wavevectors": 2, "frequency_cm-1": 26, "speed_km_per_s": 3.1, "lifetime_ps": 550, "percent_of_heat": 2.0}, {"branch": 2, "at": "q = (0, 1/7, 0)", "equivalent_wavevectors": 2, "frequency_cm-1": 29, "speed_km_per_s": 3.5, "lifetime_ps": 400, "percent_of_heat": 2.0}], "heat_capacity_weighted_anharmonic_linewidth_percent_of_frequency": 0.53, "cubic_forces_at_classical_thermal_displacements_percent_of_harmonic": 14, "four_phonon_percent_of_heat_carrying_phonons_scattering": 2, "tunnelling_percent_of_conductivity": 0}, "ground_state": {"method": "r²SCAN", "program": "dft", "energy_above_hull_meV_per_atom": 62, "magnetic_order": "none"}, "notes_on_the_results": {"notes": ["The conductivity would be 2% higher without four-phonon scattering, and unchanged in the relaxation-time approximation.", "Our own correction for the longest sound waves, which phono3py's mesh samples poorly, gives 15% of the conductivity.", "By the fitted force constants, the lowest optical mode at Γ is 111 cm⁻¹, moving the atoms mostly along a, with 63% of its kinetic energy on Ta and 27% on Ga; and the lowest mode of the waves that double the cell, at q = (0, 1/2, 0), is 68 cm⁻¹, moving the atoms mostly along a, with 56% of its kinetic energy on Ta, 22% on Ga and 14% on N. A mode can be low because its atoms are heavy, so these shares needn't show which atom is held most loosely.", "A separate calculation of its harmonic spectrum, by frozen waves, found no imaginary mode at its own wavevectors."]}, "run_times": {"this_property": ["Drawing of randomly displaced supercells: 2 s on 4 vCPUs (AMD EPYC).", "r²SCAN single point, 58 runs: from 5 s (80 atoms, 4 k-points) to 19 s (80 atoms, 2×2×2 k-mesh) on 16 vCPUs (AMD EPYC), summing to 8.8 min.", "r²SCAN single point, 32 runs: from 13 s (48 atoms, 6 k-points) to 25 s (80 atoms, 3 k-points) on 4 vCPUs (AMD EPYC), summing to 9.7 min.", "r²SCAN DFPT permittivity and Born charges with their ground state (16 atoms, 48 k-points, further k-points of its own for the field's response): 12 s on 16 vCPUs (AMD EPYC).", "phono3py and FourPhonon, phonon Boltzmann transport with three-phonon scattering and randomly sampled four-phonon processes, after a fit of force constants to given forces (16 atoms, 441 three-phonon q-points): 4.8 min on 16 vCPUs (AMD EPYC).", "Together these used 4.3 vCPU-hours."]}}